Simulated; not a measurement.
{"title": "A matched pair for the selective deposition of Ru: RuO₄, with no inhibitor, on oxidised Cu and on SiO₂", "precursor": "RuO₄ [ruthenium tetroxide]", "co-reactant": "H₂ [hydrogen]", "series": ["Selective deposition: RuO₄ [ruthenium tetroxide], with no inhibitor, on two surfaces. The first is each member in turn, and the second is amorphous SiO₂ with 4.1 OH per nm²", "Selective deposition: each precursor, with no inhibitor, on two surfaces. The first is Cu₂O(100) with 5.6 bridging OH per nm² (a model of copper's native oxide), and the second is amorphous SiO₂ with 4.1 OH per nm²"], "method": "Plane-wave PAW DFT, on periodic slabs. Learned potentials quenched any glass and proposed the poses and paths, and r²SCAN+rVV10 refined the lowest, so it gives the structures, bond lengths and charges. The other functionals' energies are single points on those structures, with hybrids only where the slab has a gap. A lower pose or path may exist, and only a few sorts of first reaction were searched.", "known_errors": "Such calculations failed our test of whether they predict a measured selectivity. A kinetic rule, which we fixed beforehand, turned their energies into a call of growth on one surface, on the other, or with no selectivity. It was right for 22 of 50 published cases (44%), where always saying “no selectivity” is right for 25. Of the 25 selective cases it got 6 and had 3 backwards, and it called 9 of the other 25 selective. Where all the functionals agreed it was right for 19 of 38. On 24 further cases it got 11, as does that same guess. This tests the slabs, the energies and that rule together, and says nothing of any one energy's accuracy. The simpler comparisons of rates that are given here weren't tested themselves, and neither they nor the methods' agreement should be read as a forecast of whether or where a film grows. Each surface is one small, ideal patch, which is taken to stay as it is. A rate is that of the most reactive site that was found, however scarce, so a face with few such sites can seem as reactive as one with many. Steps, grain boundaries, dirt, later reactions, the precursor's decomposition in the gas and the growth of nuclei are left out, so a ratio of first steps' rates isn't a film's selectivity. This method's transition states missed our check against measurements: r²SCAN+rVV10 put 18 of 19, mostly of small molecules on silicon and metals, lower against the gas than experiments do, and was off by 0.38 eV on average (76% of their mean size, or 3.7 decades in a rate at 250 °C), and rev-vdW-DF2 by 0.30 eV (59%). A second check judged r²SCAN+rVV10's mean errors by pass marks that we fixed beforehand. Its measurements are mostly of small molecules, and its desorptions mostly of weakly bound ones, near 200 K. The 55 free-energy barriers to desorption from metals were 22% off, mostly too high, which passes, but is no better than guessing one value for all (rev-vdW-DF2 was 30% off, mostly too low, and misses). Without Au and Ag r²SCAN+rVV10's error is 32%, which would miss. The 31 on bare oxides and graphite were 18% off, which passes (rev-vdW-DF2 was 29% off, and misses). The 20 prefactors of desorption were 1.5 decades off, mostly too high, which only just passes, but is no better than guessing one value for all. The 16 free-energy barriers to a first reaction on metals were 26% off, mostly too low, which misses (rev-vdW-DF2 was 26% off, mostly too low, and misses). The 14 free-energy barriers to a layer's decomposition on metals were 51% off, mostly too high, which misses, and is no better than guessing one value for all (rev-vdW-DF2 was 50% off, and misses). The worst was four times too high, in a perfect layer that left its fragments no free site, and 3 more layers gave no value. The 10 chances that a precursor reacts at a collision were 4.2 decades off, too high in 8, which misses, and is no better than guessing one value for all (rev-vdW-DF2 was 4.0 decades off, too high in 8, and misses). About half of those references are our estimates from the dose that saturates a face, whereas the calculation is for its best site. The 12 chances that H₂ or CH₄ reacts at a collision with a metal were 1.6 decades off, too high in 12, which passes (rev-vdW-DF2 was 1.0 decades off, too high in 10, and passes). The 43 full layers' densities were 27% off, which misses. On metals the outcome was right for 42 of 43 molecules that react on heating, and 18 of 27 that leave whole, which misses. Another 5 of its slowest cases hadn't ended. No rate was checked for a precursor of Mo, Ru or Hf, on a native oxide, or for any precursor on a layer. The SiO₂ slab isn't in its lowest form. The values here count from the slab as it was prepared, unless they say otherwise.", "definitions": "Energies are electronic ones, in eV, with no zero-point term. A binding energy, a top and a reaction energy count from the surface and the molecule apart, and are negative where they lie lower. A reaction's top is its highest saddle, or what stands in for one, and its products may lie higher still. Its barrier is that top above the whole molecule's bound state, as it's given. No barrier was searched between that state and the gas or a path's start, so the desorption barrier is taken as the binding's size. A reaction's values are those of the site where its path was followed, and its product may lie lower at another. A table of the fastest reaction's rates takes each method's own fastest at each temperature. A star marks what is bound to the surface, and ·H a molecule or ligand that has taken up a hydrogen.", "rates": {"about": "Rates are by transition-state theory, from each named method's energies on r²SCAN+rVV10's structures, with a value for each temperature. The spread is the range of the methods' logarithms. rev-vdW-DF2 and optB88-vdW are close kin, so their agreement shows little. Gases are ideal, with their translation, rigid rotation, symmetry number and spin. Calculated vibrations are r²SCAN+rVV10's harmonic ones, of the whole molecule and of the surface's light atoms that it engages. A small imaginary one counts as real, and any under 50 cm⁻¹ is raised to that. Estimated vibrations come from a rule of ours, which turns a gas's rigid motions into soft vibrations and is fitted to calculated ones, so their prefactors are only typical ones. On 919 calculated states, most of them outside that fit, it misses the free energy's thermal part by 12% on average (about 13-fold in a rate at 280 °C), and by far more with bulky ligands, so it's shifted to match a like calculated state where there is one. Where H₂ meets a precursor's fragment, the estimate for a top or an added product is instead the median of the like calculated ones, which misses those by 7% on average. Every site is taken to cover 0.2 nm², to match the calculated one, to ignore its neighbours and to trap each molecule that strikes it while it's empty. Desorption follows from that by detailed balance. “At once” marks a constant over kT/h, about 10¹³ s⁻¹, where this theory fails and no spread is given. A reaction's rate is how fast an unreacted site is converted for good, if that were its only reaction. A product can fall back until its by-product leaves, or until a further step uses it up, which is assumed to take a second. Only the time that a site spends unreacted is counted, so a rate can exceed that step's. The rate includes the wait for a molecule, so it can't exceed the collisions, and methods that all reach that limit may still differ on the barrier. Tunnelling, other conformers and a weakly bound molecule's free gliding are left out, so the spread isn't the whole error. These are single steps on an ideal face, and not rates of growth.", "celsius": [150, 250, 350], "pressures_Pa": {"precursor": 10, "co-reactant": 100}}, "surfaces": {"oxidised Cu": {"is": "Cu₂O(100) with 5.6 bridging OH per nm² (a model of copper's native oxide)", "note": "A real native oxide is disordered, can have Cu(II) at its top, and has the metal beneath it. This slab has none of those, and no Cu that lacks a bond.", "slab's_band_edges_from_the_vacuum_eV": {"r²SCAN+rVV10": {"highest_filled": -4.15, "lowest_empty": -3.0}, "HSE06-D3(BJ)": {"highest_filled": -4.9, "lowest_empty": -2.5}}}, "SiO₂": {"is": "amorphous SiO₂ with 4.1 OH per nm²", "note": "This is one patch of 1.5 nm² of one glass, whose sites differ from each other and from other patches'. It has strained small rings, and hollows about 5 Å deep.", "slab's_band_edges_from_the_vacuum_eV": {"r²SCAN+rVV10": {"highest_filled": -8.15, "lowest_empty": -1.93}, "HSE06-D3(BJ)": {"highest_filled": -9.09, "lowest_empty": -1.75}}}}, "precursor_on_the_clean_surfaces": {"oxidised Cu": {"cell": "1.43 nm², 120 atoms before the gas, 1×1 k-points and 540 eV", "doubts": ["Some of these results are doubtful; see the notes after them."], "whole_molecule": {"held_by": "2 bonds between its O and the face's Cu and 1 hydrogen bond between its O and the face's H", "shortest_distances_Å": {"its O to the face's Cu": 1.99, "its O to the face's H": 1.84}, "its_most_stretched_bond": "Ru–O, by 7%", "bader_charge_of_the_bound_molecule_e": -1.41, "binding_energy_eV": {"r²SCAN+rVV10": -2.33, "rev-vdW-DF2": -1.49, "optB88-vdW": -1.66, "HSE06-D3(BJ)": -1.46, "spread": "0.87 eV (37%)"}, "vibrations": "calculated", "desorption": {"log10_prefactor_per_second_at_250_C": 16.0, "log10_rate_constant_per_second": {"r²SCAN+rVV10": [-10.8, -5.7, -2.2], "rev-vdW-DF2": [-0.8, 2.4, 4.6], "optB88-vdW": [-2.9, 0.8, 3.2], "HSE06-D3(BJ)": [-0.5, 2.7, 4.8], "spread": [10.3, 8.4, 7.0]}}}, "fastest_reaction_by_r²SCAN+rVV10_at_250_C": {"equation": "O–H* + RuO₄ → O–RuO₃(OH)*", "doubts": ["Some of these results are doubtful; see the notes after them."], "sort": "addition of the face's O–H to its oxo ligand", "lengths_at_its_top_Å": {"O–H, parting": 2.43, "H–O, forming": 0.97, "Ru–O, forming": 2.76}, "bader_charge_of_the_gas's_atoms_at_its_end_e": -1.44, "vibrations": "calculated", "log10_prefactor_per_second_at_250_C": 12.5, "notes_on_the_results": {"doubts": ["By r²SCAN+rVV10 at 250 °C its product mostly falls back, so its rate rests on the assumed further step, and would be higher if that is quicker.", "A path with a saddle 0.24 eV lower was passed over, for its poorer product or its other stages."]}}, "other_reactions": [{"equation": "O–H* + RuO₄ → O* and (RuO₄·H)*", "notes_on_the_results": {"doubts": ["At 250 °C its product mostly falls back."]}}, {"equation": "RuO₄ → RuO₃* + O*", "doubts": ["Some of these results are doubtful; see the notes after them."], "notes_on_the_results": {"doubts": ["At 250 °C its product mostly falls back.", "Another proposed path, which might be lower, came to nothing in DFT.", "The total spin changes on its way, and that crossing wasn't calculated."]}}], "notes_on_the_results": {"doubts": ["In r²SCAN+rVV10 both the bound molecule and the face have gained spin, so an electron has probably moved between them, and the binding includes that.", "D3's coefficients for Ru switch near these structures, by a step of about 0.13 eV for each such atom, so HSE06-D3(BJ)'s values are less sure."]}}, "SiO₂": {"cell": "1.45 nm², 101 atoms before the gas, 1×1 k-points and 540 eV", "whole_molecule": {"held_by": "no bond or hydrogen bond, going by distances", "shortest_distances_Å": {"its Ru to the face's O": 3.24}, "bader_charge_of_the_bound_molecule_e": -0.02, "binding_energy_eV": {"r²SCAN+rVV10": -0.64, "rev-vdW-DF2": -0.49, "optB88-vdW": -0.7, "HSE06-D3(BJ)": -0.7, "ωB97M-V": -0.62, "spread": "0.21 eV (33%)"}, "vibrations": "calculated", "desorption": {"log10_prefactor_per_second_at_250_C": 15.2, "log10_rate_constant_per_second": {"r²SCAN+rVV10": [8.9, 10.1, 10.9], "rev-vdW-DF2": [10.6, 11.5, 12.1], "optB88-vdW": [8.2, 9.5, 10.4], "HSE06-D3(BJ)": [8.2, 9.6, 10.5], "ωB97M-V": [9.1, 10.3, 11.1], "spread": [2.4, 2.0, 1.7]}}}, "fastest_reaction_by_r²SCAN+rVV10_at_250_C": {"equation": "O–H* + RuO₄ → O–RuO₃(OH)*", "doubts": ["Some of these results are doubtful; see the notes after them."], "sort": "addition of the face's O–H to its oxo ligand", "lengths_at_its_top_Å": {"O–H, parting": 1.39, "H–O, forming": 1.07, "Ru–O, forming": 2.22}, "bader_charge_of_the_gas's_atoms_at_its_end_e": -0.1, "vibrations": "calculated", "log10_prefactor_per_second_at_250_C": 11.0, "notes_on_the_results": {"doubts": ["By r²SCAN+rVV10 at 250 °C its product mostly falls back, so its rate rests on the assumed further step, and would be higher if that is quicker."]}}}}, "co_reactant_on_the_clean_surface": {"oxidised Cu": {"cell": "1.43 nm², 120 atoms before the gas, 1×1 k-points and 540 eV", "whole_molecule": {"held_by": "no bond or hydrogen bond, going by distances", "shortest_distances_Å": {"its H to the face's Cu": 3.04}, "bader_charge_of_the_bound_molecule_e": -0.01, "binding_energy_eV": {"r²SCAN+rVV10": -0.09, "rev-vdW-DF2": -0.07, "optB88-vdW": -0.09, "HSE06-D3(BJ)": -0.1, "spread": "0.03 eV"}, "vibrations": "calculated", "desorption": {"log10_prefactor_per_second_at_250_C": 12.2, "log10_rate_constant_per_second": {"r²SCAN+rVV10": [12.2, 12.3, 12.2], "rev-vdW-DF2": [12.5, 12.4, 12.4], "optB88-vdW": [12.2, 12.2, 12.2], "HSE06-D3(BJ)": [12.1, 12.1, 12.1], "spread": [0.4, 0.3, 0.3]}}}, "fastest_reaction_by_r²SCAN+rVV10_at_250_C": {"equation": "OH* + H₂ → H* + H₂O", "sort": "condensation of its H–H with the face's O–H group", "lengths_at_its_top_Å": {"H–H, parting": 0.88, "H–O, forming": 1.52, "Cu–H, forming": 1.6}, "barrier_eV": {"r²SCAN+rVV10": 1.02, "rev-vdW-DF2": 1.06, "optB88-vdW": 1.12, "HSE06-D3(BJ)": 1.07, "spread": "0.10 eV (10%)"}, "reaction_energy_with_the_by_product_in_the_gas_eV": {"r²SCAN+rVV10": 0.1, "rev-vdW-DF2": 0.08, "optB88-vdW": 0.18, "HSE06-D3(BJ)": 0.02, "spread": "0.16 eV (160%)"}, "desorption_barrier_of_the_by_product_eV": "The products lie under 0.1 eV higher apart than where the path ended, which may be a strained state.", "vibrations": "calculated", "log10_prefactor_per_second_at_250_C": 10.5}, "log10_rate_of_the_fastest_reaction_per_site_per_second": {"r²SCAN+rVV10": [-7.4, -5.2, -3.7], "rev-vdW-DF2": [-8.1, -5.8, -4.2], "optB88-vdW": [-8.5, -6.1, -4.4], "HSE06-D3(BJ)": [-7.8, -5.5, -4.0], "spread": [1.1, 0.9, 0.7]}, "other_reactions": [{"equation": "H₂ → H* + H*", "doubts": ["Some of these results are doubtful; see the notes after them."], "notes_on_the_results": {"doubts": ["At 250 °C its product mostly falls back.", "A stretch of its way has no located saddle, and a higher one may lie there.", "A path with a saddle 0.29 eV lower was passed over, for its poorer product or its other stages."]}}]}}, "co_reactant_on_what_the_precursor_leaves_at_250_C": {"oxidised Cu": {"cell": "1.43 nm², 125 atoms before the gas, 1×1 k-points and 540 eV", "doubts": ["Some of these results are doubtful; see the notes after them."], "whole_molecule": {"held_by": "no bond or hydrogen bond, going by distances", "shortest_distances_Å": {"its H to the face's H": 2.28}, "bader_charge_of_the_bound_molecule_e": 0.0, "binding_energy_eV": {"r²SCAN+rVV10": -0.1, "rev-vdW-DF2": -0.08, "optB88-vdW": -0.1, "HSE06-D3(BJ)": -0.11, "spread": "0.03 eV (30%)"}, "vibrations": "calculated", "desorption": {"log10_prefactor_per_second_at_250_C": 13.0, "log10_rate_constant_per_second": {"r²SCAN+rVV10": [12.9, 12.9, 12.9], "rev-vdW-DF2": ["at once", "at once", 13.1], "optB88-vdW": [12.8, 12.9, 12.9], "HSE06-D3(BJ)": [12.7, 12.8, 12.8], "spread": [null, null, 0.3]}}}, "fastest_reaction_by_r²SCAN+rVV10_at_250_C": {"equation": "RuO₃(OH)* + H₂ → (RuO₃(OH)·H₂)*, with its H–H bond parted", "sort": "addition of its H–H to the fragment's oxygen", "lengths_at_its_top_Å": {"H–H, parting": 0.85, "H–O, forming": 1.45}, "bader_charge_of_the_gas's_atoms_at_its_end_e": 1.1, "barrier_eV": {"r²SCAN+rVV10": 0.65, "rev-vdW-DF2": 0.44, "optB88-vdW": 0.49, "HSE06-D3(BJ)": 1.1, "spread": "0.66 eV (102%)"}, "reaction_energy_eV": {"r²SCAN+rVV10": -2.27, "rev-vdW-DF2": -2.14, "optB88-vdW": -2.13, "HSE06-D3(BJ)": -2.68, "spread": "0.55 eV (24%)"}, "vibrations": "calculated", "log10_prefactor_per_second_at_250_C": 10.8}, "log10_rate_of_the_fastest_reaction_per_site_per_second": {"r²SCAN+rVV10": [-3.0, -1.7, -0.8], "rev-vdW-DF2": [-0.7, 0.2, 0.8], "optB88-vdW": [-1.1, -0.2, 0.5], "HSE06-D3(BJ)": [-8.3, -6.0, -4.4], "spread": [7.6, 6.2, 5.2]}, "other_reactions": [{"equation": "RuO₃(OH)* + H₂ → RuHO₃* + H₂O", "doubts": ["Some of these results are doubtful; see the notes after them."], "r²SCAN+rVV10": {"reaction_energy_with_the_by_product_in_the_gas_eV": -0.11}, "notes_on_the_results": {"doubts": ["A stretch of its way has no located saddle, and a higher one may lie there.", "The total spin changes on its way, and that crossing wasn't calculated.", "A path with a saddle 0.40 eV lower was passed over, for its poorer product or its other stages."]}}, {"equation": "RuO₃(OH)* + H₂ → RuHO₂(OH)₂*", "doubts": ["Some of these results are doubtful; see the notes after them."], "r²SCAN+rVV10": {"reaction_energy_eV": -0.21}, "notes_on_the_results": {"doubts": ["The total spin changes on its way, and that crossing wasn't calculated."]}}], "notes_on_the_results": {"doubts": ["D3's coefficients for Ru switch near these structures, by a step of about 0.14 eV for each such atom, so HSE06-D3(BJ)'s values are less sure."]}}}, "comparison": {"about": "These are calculated steps on ideal slabs, and no forecast of whether or where a film grows, even where the methods agree. A rule that we built on such steps called 22 of 50 published cases of selective deposition rightly (44%), where always saying “no selectivity” gets 25. What follows comes from the same states as the rates above. The precursor's uptake is how often an empty site gains it for at least a second. Where the bound molecule stays that long, every collision is assumed to count, less any that a calculated saddle before that state turns back. Otherwise it's the collisions times the chance of its likeliest reaction that leaves its central atom there. It has a range where a product can fall back or carry that atom off, or where the whole molecule, if it ignored its neighbours, would fill most sites but leaves within a second, as the further step that uses that state up takes a second or no time. Where r²SCAN+rVV10 has a by-product leave within that second, its calculated exit is the further step, and gives no range.", "log10_of_the_precursor's_uptake_on_oxidised Cu_over_that_on_SiO₂": {"r²SCAN+rVV10": ["11.3 to 23.4", "10.0 to 22.0", "9.1 to 21.1"], "rev-vdW-DF2": ["12.2 to 24.7", "3.5 to 23.1", "0.8 to 21.9"], "optB88-vdW": ["10.1 to 22.2", "3.5 to 21.1", "0.8 to 20.3"], "HSE06-D3(BJ)": ["13.4 to 25.0", "9.6 to 23.3", "5.9 to 22.2"], "spread": [3.3, 6.5, 8.3]}, "at_250_C": "By r²SCAN+rVV10, on oxidised Cu the precursor binds by 2.3 eV and stays, and is assumed to be taken up at every collision, which is an upper limit, as any barrier on its way in is left out. On SiO₂ the precursor is taken up by reacting (O–H* + RuO₄ → O–RuO₃(OH)*), at under 10^-10 s⁻¹, or at about 10^-6 s⁻¹ if that product, which can fall back, is used up at once. Its calculated uptake is at least tenfold faster on oxidised Cu by all 4 methods."}, "run_times": {"about": "Measured hours of all the calculations that this pair draws on, most of which other records share. A card is a GPU.", "programs": ["dft", "dft", "PET-MAD-S 1.6.0", "simple-dftd3 1.7"], "r²SCAN+rVV10": {"core_hours": 1011.85}, "rev-vdW-DF2": {"core_hours": 49.56}, "optB88-vdW": {"core_hours": 44.64}, "HSE06-D3(BJ)": {"core_hours": 138.76, "card_hours": 0.21}, "ωB97M-V": {"core_hours": 0.08, "card_hours": 0.05}, "searches, and other runs": {"core_hours": 160.6, "card_hours": 0.2}}}